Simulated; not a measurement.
{"fragment": "SiCHCH2", "formula": "SiC2H3", "face": "Cu(111)", "about": "Part of a network of reactions for the thermal atomic layer deposition of Cu on itself. The slab was cut from the crystal at rev-vdW-DF2's lattice (a = 3.608 Å), and is 6.2 Å thick, with its lowest 50% of atoms held. In rev-vdW-DF2's tests of this slab with Cl, CO and an adatom, a finer k-mesh than the energies' moved an energy of adsorption by up to 0.02 eV (1.4%), a wider cell (where the site was the same) by 0.03 eV (2.2%), and more held layers by 0.04 eV (3.0%), where the percentages are of those energies' mean size.", "method": "Plane-wave PAW DFT. rev-vdW-DF2 made the structures and vibrations, from starts that learned potentials proposed, and r²SCAN+rVV10, optB88-vdW and RPBE are single points on those structures. optB88-vdW is close kin to rev-vdW-DF2, so their agreement shows little, and RPBE has no dispersion, so it binds large fragments too weakly. A star marks what is adsorbed. Each fragment is alone in its cell on a clean face, where a film that grows is crowded and rough. Energies are electronic, with no zero-point energy unless they say so. The slab is Cu64, with its lowest 32 atoms held, in a cell of 0.90 nm² by 25 Å, with a dipole correction. Its k-mesh is 2×2 shifted for structures and 4×4 shifted for energies, which are extrapolated from a Gaussian smearing of 0.2 eV. Each energy had a search for lower electronic states. rev-vdW-DF2's also tested for a magnet, and the other methods have spin only where it found one. Free molecules and solids were relaxed in rev-vdW-DF2 too, in cells and meshes of their own, and each method has one cutoff for them and the slab. Atoms count as bonded within 1.22 times the sum of their covalent radii plus 0.1 Å, and hollows of different stacking aren't told apart. Wavenumbers are with the slab held still, so by the reduced mass the stretch of a bond to one of its atoms is too low, by up to about half where that atom is much the lighter.", "search": "The learned potential PET-MAD relaxed 112 starts, which were made by docking it at random sites. It then tried 64 changes to the lowest. Another learned potential relaxed 144 more starts. DFT relaxed 5 of the proposed structures.", "known_errors": ["Against 9 binding energies of H, O and small molecules on Ru, Rh and Ir, derived from measurements, the mean absolute error was 0.33 eV (29% of the mean size) in rev-vdW-DF2, 0.49 (43%) in r²SCAN+rVV10, 0.33 (29%) in optB88-vdW and 0.29 (25%) in RPBE. In rev-vdW-DF2, all of them were too strong. RPBE's error is mostly that of NH₃ and two alkanes, which it binds too weakly or not at all. In rev-vdW-DF2, 7 differences between them of over 0.2 eV (0.61 on average) were 25% off, and 100% had the right sign. So rev-vdW-DF2 missed our pass mark (0.2 eV and 25%, with differences under 50% off and 85% right in sign). Trends between faces are barely tested. No measured case had a halogen, a precursor or a large ligand, or was on Mo or a compound.", "A random 75 early fragments were searched again, about three times as hard and from another seed. In rev-vdW-DF2 that found a state over 0.1 eV lower (3% of a mean formation energy) in 6 of them, by at most 0.8 eV. The larger ones among them had had about 50 to 65 starts on PET-MAD, where later ones have 112."], "formation_energy_eV": {"reaction": "2 CH4(g) + SiH4(g) → SiCHCH2* + 4.5 H2(g)", "rev-vdW-DF2": 2.24, "r²SCAN+rVV10": 2.38, "optB88-vdW": 2.27, "RPBE": 2.87, "range": "0.63 eV, 26% of their mean size (0.14 eV without RPBE)", "signs": "agree"}, "in_rev-vdW-DF2": {"bonded": "Si to 3 Cu", "bonds_to_the_slab_Å": {"Si6–Cu(s)": [2.26, 2.27, 2.27]}, "own_bonds_Å": {"C1–H2": 1.09, "C1–H3": 1.09, "C1–C4": 1.34, "C4–H5": 1.1, "C4–Si6": 1.85}, "bader_charge_e": 0.34, "bader_charges_e": {"C1": -0.03, "H2": 0.04, "H3": 0.04, "C4": -0.76, "H5": 0.04, "Si6": 1.0}, "work_function_eV": {"clean": 5.02, "with_it": 4.4}, "d_band_centre_of_the_bonded_atoms_when_clean_eV": -2.44, "largest_move_of_a_slab_atom_Å": 0.09, "wavenumbers_cm-1": "41 50 84 154 170 225 333 456 688 950 970 975 1234 1384 1563 3021 3033 3106", "poses_and_their_eV_above_it_on_the_structures_mesh": [["Si to 3 Cu", 0.0], ["Si to 3 Cu", 0.03], ["C to 1 Cu (×2); Si to 3 Cu", 0.23]], "structure_Å": "C1 0.00 0.00 4.19; H2 0.09 -0.97 3.68; H3 0.01 -0.02 5.28; C4 -0.11 1.15 3.50; H5 -0.20 2.10 4.05; Si6 -0.13 1.20 1.65; Cu(s) -1.48 2.02 0.02; Cu(s) -0.15 -0.33 0.00; Cu(s) 1.20 2.03 0.01"}, "run_times": ["a search for a fragment's poses with the learned potential PET-MAD (70 atoms): 450 s on 16 vCPUs (Intel Xeon).", "relaxations with a learned potential, and not DFT (70 atoms): 21 s on one shared H100.", "rev-vdW-DF2 relaxation of a slab, 6 runs (64 to 70 atoms): 33 to 730 s each on 16 vCPUs (AMD EPYC, Intel Xeon).", "rev-vdW-DF2 single point on a slab, with a search for lower electronic states, 3 runs (64 to 70 atoms): 22 to 1,103 s each on 16 vCPUs (AMD EPYC, Intel Xeon).", "r²SCAN+rVV10 single point on a slab, with a search for lower electronic states, 2 runs (64 to 70 atoms): 210 to 538 s each on 16 vCPUs (AMD EPYC, Intel Xeon).", "optB88-vdW single point on a slab, with a search for lower electronic states, 2 runs (64 to 70 atoms): 73 to 103 s each on 16 vCPUs (AMD EPYC, Intel Xeon).", "RPBE single point on a slab, with a search for lower electronic states, 2 runs (64 to 70 atoms): 50 to 62 s each on 16 vCPUs (AMD EPYC).", "rev-vdW-DF2 force constants of an adsorbate by finite differences in the DFT code (70 atoms): 550 s on 16 vCPUs (AMD EPYC)."]}